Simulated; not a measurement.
{"material": "amorphous SiO₂/largely crystalline HfO₂ with an oxide layer of 75% W and 25% Nb", "family": "dipole layers between amorphous silica and largely crystalline hafnia", "design": {"dopant": "W", "codopant": "Nb", "share": 25}, "added_cations_1e14_per_cm2": {"Nb": 1.81, "W": 5.44}, "method": "Learned potentials made this structure. NEP89 quenched the two films, and PET-MAD relaxed them, and then, with every mass set to 25 u, melted the middle of the stack at 5000 K, held it at 3200 K for 4.5 ps, cooled it to 1400 K in 9 ps and then to 100 K, and relaxed it. r²SCAN at 500 eV (PAW, Γ point, dipole correction) then relaxed it for up to 12 steps, towards 0.12 eV/Å. Atoms tagged 0 stayed where the potentials put them, and those tagged 2 moved as one body. The undoped stacks' and crystalline oxides' values were calculated beforehand in the DFT code, with the same PAW files. A threshold shift is the vacuum step of a blank, which is the same stack with a layer of HfO₂, less this stack's.", "check_against_measurements": "This method missed its check: for six elements, differences between mean shifts were 0.32 V off, where 0.25 was allowed and predicting no change gives 0.44. That supports a large change's direction, and not its size. The other quantities are unchecked. No measured shift was compared for Nb. No measured shift was compared for W.", "limits": "There is no silicon channel, gate metal or fixed charge, and the layer was put at the interface by hand. The potentials have no explicit long-range electrostatics. PET-MAD's energies favour large dipoles more than r²SCAN's do, so it probably exaggerates differences between layers. The slab's free faces can set its gap. The melt's height is fixed by an assumed volume for each oxide, which the added thickness mostly repeats.", "note": "This is one small glass. Its step scatters from glass to glass by 0.6 to 1.2 V, depending on the layer, so only the mean of many is a prediction. A state's shares are as the DFT code divides it among the atoms, and another division would give other shares.", "zero_of_the_shifts": "The blank only adds HfO₂ to HfO₂, which should shift nothing, yet its vacuum step lies 0.26 ± 0.05 V from that of the stack with no layer, for an unknown cause. So the zero of these shifts is unsure by about that much, and those from the blank were mostly more negative than the measured ones. This layer's mean shift is negative from the blank and positive from the stack with no layer, so the calculation doesn't show which way it moves a threshold.", "threshold_shift_of_all_cells_V": {"mean": -0.154, "standard_error": 0.077, "cells": 127, "mean_from_the_stack_with_no_layer": 0.11}, "r2SCAN": {"vacuum_step_hafnia_less_silica_eV": 0.395, "slab_gap_eV": 1.544, "highest_filled_state_shares": {"O": 0.95, "Si": 0.0, "Hf": 0.04, "W": 0.0, "Nb": 0.0}, "lowest_empty_state_shares": {"O": 0.4, "Si": 0.03, "Hf": 0.0, "W": 0.57, "Nb": 0.0}, "threshold_shift_V": -2.217, "largest_force_left_eV_per_angstrom": 0.06, "dopants": {"Nb": {"effective_coordination_number": 6.57, "oxygen_bond_angstrom": 2.059, "share_of_its_oxygens_on_Si": 0.0, "share_of_its_oxygens_on_Hf": 1.0}, "W": {"effective_coordination_number": 4.77, "oxygen_bond_angstrom": 1.851, "share_of_its_oxygens_on_Si": 0.25, "share_of_its_oxygens_on_Hf": 0.57}}, "Si_O_Si_bridges": 44, "oxygens_on_one_Si": 8, "O_O_bonds": 0}, "structure_from_the_learned_potentials": {"cell_angstrom": [10.5, 10.5, 30.0], "elements": "O O Si O O O O O O Si Si Si Si O O Si O Si O O O Si Si O O Si O O Si O O O O Si O Si Si O O Si O O O O O O O O Si O O O Si O O O O Si Si Si Si O Si Si O O O O O Si O O Hf O O Hf O Hf Hf O O O Hf Hf O O Hf O Hf O Hf O O O Hf O Hf O O O O O Hf O O O O O O O O O O O O O O O O Hf O O Hf Hf O O O Hf O O Hf Hf O O O Hf O O Hf Hf O Hf Hf Hf W W O O O O O Nb O O O O W O O O O W O O O O W O O O O O Nb W O", "tags": "1100100101001000111011101110101010011110011010010110010101100001001110102121212121212111222222121111122122221112111121111112112222112222122121221111111111111111111111111111111", "positions_angstrom": [[8.133, 8.342, 15.096], [4.304, 8.37, 9.672], [0.344, 5.976, 5.983], [9.718, 9.804, 5.171], [2.908, 2.26, 8.494], [4.152, 6.838, 7.67], [7.251, 0.693, 5.056], [8.066, 4.951, 11.395], [0.529, 8.757, 7.29], [6.522, 10.318, 11.169], [0.458, 9.596, 8.662], [3.5, 6.407, 6.243], [3.868, 5.017, 11.389], [6.832, 5.11, 6.533], [0.654, 3.058, 7.714], [5.507, 4.121, 6.401], [6.69, 10.386, 9.546], [9.054, 8.788, 10.916], [7.842, 5.552, 8.886], [6.113, 8.684, 7.675], [0.954, 2.519, 10.245], [4.146, 3.157, 9.087], [7.811, 6.14, 10.357], [4.323, 5.068, 5.786], [0.307, 0.484, 11.577], [2.566, 1.319, 13.669], [1.56, 9.24, 9.95], [5.189, 3.599, 7.909], [1.318, 2.062, 8.736], [5.562, 2.706, 5.529], [6.473, 7.018, 10.466], [8.28, 10.356, 7.259], [4.0, 1.658, 13.0], [6.818, 10.139, 7.942], [4.544, 0.043, 5.139], [0.433, 2.124, 11.727], [1.434, 6.014, 12.871], [5.459, 9.167, 11.704], [9.588, 9.388, 9.51], [5.759, 1.071, 5.693], [3.595, 9.379, 7.29], [4.327, 6.568, 11.642], [4.665, 2.188, 10.288], [9.48, 6.137, 6.912], [10.397, 5.575, 12.608], [8.721, 3.647, 7.263], [3.735, 7.748, 5.281], [2.333, 10.253, 12.939], [0.486, 8.895, 5.656], [9.663, 3.033, 12.154], [8.96, 7.229, 10.598], [1.92, 6.02, 6.46], [4.563, 8.34, 8.094], [6.281, 1.247, 11.885], [1.916, 9.595, 5.211], [3.715, 4.56, 9.832], [0.292, 7.362, 5.086], [5.132, 7.768, 10.926], [5.003, 2.298, 11.898], [8.717, 0.44, 5.787], [3.476, 9.358, 5.661], [0.119, 4.393, 5.504], [10.071, 3.192, 6.498], [9.124, 4.534, 12.568], [9.642, 1.796, 5.786], [0.574, 0.648, 8.286], [2.298, 1.316, 15.216], [1.519, 2.292, 12.895], [4.897, 3.948, 12.089], [8.234, 5.179, 7.4], [7.938, 9.674, 11.612], [5.866, 0.78, 7.289], [6.717, 5.893, 23.418], [6.736, 0.37, 21.264], [4.969, 7.007, 23.127], [9.336, 4.018, 17.58], [6.716, 4.52, 24.89], [4.907, 9.613, 20.818], [1.47, 3.23, 24.518], [6.706, 5.615, 21.152], [3.219, 4.521, 24.889], [10.336, 4.472, 15.758], [8.469, 8.48, 24.514], [10.202, 1.684, 19.664], [1.471, 9.735, 22.931], [3.674, 1.641, 17.415], [8.373, 4.262, 20.84], [8.405, 0.466, 19.459], [3.217, 5.893, 23.415], [3.218, 9.77, 24.89], [10.218, 0.647, 23.414], [10.218, 4.523, 24.891], [3.219, 2.08, 24.944], [6.719, 7.33, 24.943], [2.949, 6.616, 19.399], [1.47, 4.484, 22.934], [1.864, 3.847, 20.781], [3.243, 4.477, 19.175], [5.181, 4.396, 16.151], [0.103, 5.638, 17.902], [2.602, 6.811, 17.302], [8.467, 4.485, 22.935], [8.469, 3.229, 24.517], [8.683, 8.009, 19.294], [10.219, 2.082, 24.942], [3.218, 7.329, 24.94], [4.969, 1.758, 23.127], [10.219, 7.332, 24.942], [2.772, 8.585, 15.011], [10.415, 2.274, 17.526], [1.235, 5.706, 20.118], [8.467, 9.734, 22.93], [8.538, 5.504, 19.145], [9.675, 5.929, 21.276], [2.353, 4.253, 16.676], [6.741, 8.346, 21.024], [8.468, 7.009, 23.126], [3.135, 0.166, 21.332], [3.412, 5.622, 21.318], [1.661, 1.094, 17.282], [0.988, 0.121, 19.047], [5.532, 8.827, 18.876], [8.477, 9.49, 20.849], [6.718, 0.644, 23.417], [3.706, 3.055, 21.219], [10.251, 3.292, 20.973], [10.218, 9.773, 24.883], [1.47, 8.48, 24.514], [4.968, 9.731, 22.933], [1.47, 1.761, 23.127], [6.729, 7.062, 19.46], [1.52, 9.552, 20.686], [4.969, 4.482, 22.932], [6.719, 2.08, 24.943], [6.719, 9.771, 24.889], [4.969, 8.477, 24.516], [10.126, 8.718, 12.18], [8.468, 1.76, 23.126], [3.218, 0.644, 23.418], [4.096, 3.557, 17.59], [1.468, 7.01, 23.125], [4.995, 10.371, 17.65], [10.218, 5.895, 23.418], [4.969, 3.229, 24.516], [6.673, 4.349, 15.032], [1.285, 9.328, 11.795], [8.258, 4.638, 13.915], [1.788, 7.59, 12.328], [7.018, 7.019, 17.318], [0.76, 9.978, 16.421], [8.458, 2.937, 19.165], [6.732, 1.637, 19.573], [6.505, 1.22, 17.724], [3.033, 9.661, 17.566], [0.51, 7.353, 16.048], [3.257, 8.318, 20.473], [1.907, 8.561, 16.471], [7.74, 3.903, 16.429], [6.208, 2.967, 14.143], [6.682, 3.053, 21.06], [2.379, 5.015, 12.026], [1.178, 5.56, 16.212], [4.978, 0.709, 19.577], [10.25, 0.381, 21.297], [5.584, 9.154, 16.028], [1.801, 5.834, 14.434], [6.678, 7.73, 15.73], [5.557, 3.395, 19.007], [10.297, 8.31, 21.072], [1.079, 7.903, 19.073], [6.239, 6.26, 14.66], [4.985, 6.131, 19.336], [4.92, 4.341, 20.703], [10.158, 6.845, 19.722], [1.576, 2.487, 19.38]]}, "structure_after_r2SCAN": {"cell_angstrom": [10.5, 10.5, 30.0], "elements": "O O Si O O O O O O Si Si Si Si O O Si O Si O O O Si Si O O Si O O Si O O O O Si O Si Si O O Si O O O O O O O O Si O O O Si O O O O Si Si Si Si O Si Si O O O O O Si O O Hf O O Hf O Hf Hf O O O Hf Hf O O Hf O Hf O Hf O O O Hf O Hf O O O O O Hf O O O O O O O O O O O O O O O O Hf O O Hf Hf O O O Hf O O Hf Hf O O O Hf O O Hf Hf O Hf Hf Hf W W O O O O O Nb O O O O W O O O O W O O O O W O O O O O Nb W O", "tags": "1100100101001000111011101110101010011110011010010110010101100001001110102121212121212111222222121111122122221112111121111112112222112222122121221111111111111111111111111111111", "positions_angstrom": [[8.659, 8.032, 14.769], [4.355, 8.364, 9.676], [0.344, 5.976, 5.983], [9.718, 9.804, 5.171], [2.954, 2.22, 8.356], [4.152, 6.838, 7.67], [7.251, 0.693, 5.056], [8.199, 4.946, 11.383], [0.529, 8.757, 7.29], [6.613, 10.282, 11.159], [0.458, 9.596, 8.662], [3.5, 6.407, 6.243], [3.992, 4.974, 11.299], [6.832, 5.11, 6.533], [0.654, 3.058, 7.714], [5.507, 4.121, 6.401], [6.756, 10.351, 9.538], [9.141, 8.767, 10.931], [7.866, 5.544, 8.889], [6.113, 8.684, 7.675], [1.175, 2.476, 10.214], [4.154, 3.099, 9.043], [7.898, 6.14, 10.362], [4.323, 5.068, 5.786], [0.431, 0.442, 11.517], [2.761, 1.231, 13.57], [1.607, 9.187, 9.857], [5.189, 3.599, 7.909], [1.376, 2.038, 8.682], [5.562, 2.706, 5.529], [6.576, 7.044, 10.468], [8.28, 10.356, 7.259], [4.178, 1.642, 12.924], [6.818, 10.139, 7.942], [4.544, 0.043, 5.139], [0.61, 2.069, 11.677], [1.627, 5.958, 12.751], [5.528, 9.16, 11.694], [9.602, 9.401, 9.512], [5.759, 1.071, 5.693], [3.595, 9.379, 7.29], [4.431, 6.522, 11.586], [4.665, 2.11, 10.225], [9.48, 6.137, 6.912], [10.587, 5.589, 12.446], [8.721, 3.647, 7.263], [3.735, 7.748, 5.281], [2.523, 10.203, 12.79], [0.486, 8.895, 5.656], [9.855, 3.022, 12.019], [9.062, 7.217, 10.564], [1.92, 6.02, 6.46], [4.563, 8.34, 8.094], [6.419, 1.257, 11.771], [1.916, 9.595, 5.211], [3.785, 4.52, 9.753], [0.292, 7.362, 5.086], [5.212, 7.759, 10.917], [5.132, 2.277, 11.799], [8.717, 0.44, 5.787], [3.476, 9.358, 5.661], [0.119, 4.393, 5.504], [10.071, 3.192, 6.498], [9.358, 4.52, 12.46], [9.642, 1.796, 5.786], [0.574, 0.648, 8.286], [2.589, 1.156, 15.115], [1.676, 2.211, 12.864], [5.058, 3.921, 11.962], [8.234, 5.179, 7.4], [8.011, 9.629, 11.631], [5.866, 0.78, 7.289], [7.319, 5.533, 23.194], [7.332, 0.027, 21.03], [5.57, 6.646, 22.903], [9.841, 3.682, 17.366], [7.318, 4.16, 24.666], [5.493, 9.268, 20.596], [2.072, 2.869, 24.294], [7.292, 5.277, 20.934], [3.821, 4.16, 24.665], [10.829, 4.166, 15.568], [9.07, 8.119, 24.29], [10.756, 1.356, 19.466], [2.073, 9.374, 22.708], [4.242, 1.325, 17.166], [8.931, 3.929, 20.625], [8.991, 0.135, 19.243], [3.819, 5.533, 23.192], [3.82, 9.41, 24.666], [10.82, 0.286, 23.19], [10.82, 4.162, 24.667], [3.82, 1.719, 24.721], [7.32, 6.969, 24.719], [3.541, 6.308, 19.168], [2.072, 4.124, 22.711], [2.444, 3.518, 20.549], [3.775, 4.168, 18.96], [5.671, 4.258, 16.093], [0.698, 5.232, 17.751], [3.156, 6.519, 17.09], [9.068, 4.124, 22.712], [9.07, 2.869, 24.294], [9.274, 7.681, 19.084], [10.82, 1.721, 24.718], [3.819, 6.968, 24.717], [5.57, 1.398, 22.904], [10.82, 6.972, 24.718], [3.168, 8.336, 14.797], [10.921, 1.95, 17.35], [1.835, 5.409, 19.929], [9.068, 9.374, 22.706], [9.093, 5.179, 18.926], [10.265, 5.573, 21.061], [2.909, 3.989, 16.403], [7.323, 8.003, 20.791], [9.07, 6.648, 22.903], [3.726, -0.172, 21.102], [4.005, 5.278, 21.092], [2.196, 0.817, 17.161], [1.551, -0.209, 18.882], [6.106, 8.499, 18.644], [9.058, 9.155, 20.629], [7.32, 0.283, 23.194], [4.28, 2.714, 20.982], [10.838, 2.964, 20.732], [10.819, 9.412, 24.66], [2.071, 8.119, 24.29], [5.57, 9.371, 22.709], [2.072, 1.4, 22.904], [7.301, 6.736, 19.223], [2.12, 9.219, 20.495], [5.571, 4.122, 22.709], [7.321, 1.719, 24.72], [7.321, 9.41, 24.665], [5.571, 8.117, 24.293], [10.251, 8.696, 12.152], [9.07, 1.4, 22.903], [3.82, 0.283, 23.195], [4.606, 3.248, 17.418], [2.07, 6.649, 22.902], [5.546, 10.073, 17.438], [10.819, 5.534, 23.195], [5.571, 2.868, 24.292], [7.102, 4.169, 14.941], [1.408, 9.275, 11.717], [8.664, 4.583, 13.886], [1.929, 7.544, 12.214], [7.629, 6.741, 17.069], [1.255, 9.693, 16.311], [8.994, 2.603, 18.97], [7.305, 1.295, 19.358], [7.091, 0.875, 17.511], [3.595, 9.337, 17.371], [0.982, 7.072, 16.01], [3.857, 7.979, 20.267], [2.397, 8.284, 16.318], [8.204, 3.557, 16.25], [6.574, 2.876, 13.962], [7.245, 2.714, 20.851], [2.491, 4.934, 11.862], [1.664, 5.264, 16.066], [5.544, 0.38, 19.367], [10.83, 0.031, 21.081], [6.151, 8.914, 15.791], [2.121, 5.684, 14.248], [7.224, 7.483, 15.508], [6.106, 3.042, 18.787], [10.878, 7.953, 20.892], [1.663, 7.592, 18.882], [6.606, 6.061, 14.489], [5.575, 5.77, 19.103], [5.506, 4.002, 20.491], [10.746, 6.533, 19.557], [2.168, 2.158, 19.11]]}, "run_times": ["melt and quench of 2 cells with the learned potential PET-MAD, 64 runs (175 atoms): 2,221 to 6,387 s each on 4 vCPUs (AMD EPYC, Intel Xeon).", "r²SCAN relaxation, 128 runs (175 atoms): 112 to 1,471 s each on 16 vCPUs (AMD EPYC, Intel Xeon).", "HSE06 single point, 4 runs (175 atoms): 628 to 1,194 s each on 16 vCPUs (AMD EPYC, Intel Xeon)."]}